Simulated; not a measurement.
{"formula": "La3Cu2In3", "space_group": "P-62m", "property": "plasma frequency and Fermi velocity", "method": {"name": "r²SCAN", "program": "The DFT code and BoltzTraP2 26.3.1", "known_error": "In our tests on 28 metals, its plasma frequencies missed the measured ones by 13% in the median and were mostly too high, most of all in the magnets Fe and FeSn, at 1.7 and 2.6 times the measured."}, "notes": ["BoltzTraP2 interpolated the bands from 108 irreducible k-points. The sums over the Fermi surface are at 300 K, without spin–orbit coupling. The plasma frequency is Drude's, unscreened. All electrons are taken to have one mean free path λ, which isn't calculated. Correlations that make electrons heavier are left out."], "structure": {"cell": {"a": 7.704, "c": 4.082}, "sites": [["La", "3f", 0.4085, 0, 0], ["Cu", "2d", "1/3", "2/3", 0.5], ["In", "3g", 0.763, 0, 0.5]], "relaxed_in": "r²SCAN", "starting_structure": "a guess, made by putting other elements into a known structure and scaling its cell"}, "values": {"plasma_frequency_eV": 3.16, "rms_fermi_velocity_1e5_m_per_s": 4.27, "resistivity_times_mean_free_path_1e-16_ohm_m2": 21.6, "lowest_plasma_frequency_eV": 2.43, "highest_plasma_frequency_eV": 4.27, "resistivity_times_mean_free_path_along_best_axis_1e-16_ohm_m2": 11.8, "resistivity_times_mean_free_path_along_worst_axis_1e-16_ohm_m2": 36.8}, "ground_state": {"method": "r²SCAN", "program": "dft", "energy_above_hull_meV_per_atom": 78, "magnetic_order": "none"}, "notes_on_the_results": {"notes": ["The plasma frequency is 2.43 eV in the ab plane and 4.27 along c, with a root mean square of 3.16. On their own k-mesh, these sums have 0.55 states per eV and atom at the Fermi level.", "The resistivity times λ is 36.8 × 10⁻¹⁶ Ω m² in the ab plane and 11.8 along c, with a harmonic mean of 21.6.", "The remaining notes are on the crystal's structure and ground state.", "Another structure of this formula, one from Alexandria in space group C2/m, lies 42 meV per atom below the crystal."]}, "run_times": {"this_property": ["r²SCAN single point with band energies, 2 runs (8 atoms, 250 k-points): 35 s (bands at 49 k-points) and 42 s (bands at 108 k-points) on 4 vCPUs (Intel Xeon).", "r²SCAN single point with band energies (8 atoms, 250 k-points, bands at 320 k-points): 16 s on 16 vCPUs (AMD EPYC).", "BoltzTraP2, band interpolation and Boltzmann transport, 2 runs (8 atoms, 8 bands): 4 s (49 irreducible k-points) and 4 s (108 irreducible k-points) on 4 vCPUs (AMD EPYC).", "Together these used 9.9 vCPU-minutes."]}}